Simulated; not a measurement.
{"formula": "Hf6InBi", "space_group": "Pm-3", "property": "relaxed structure and formation energy", "method": {"name": "r²SCAN", "program": "our DFT code", "known_error": "On alloys and other crystals with few anions or none in our tests, it missed measured formation enthalpies by 0.05 eV per atom and volumes by 1.5% on average. Its competing phases and elements may have used any of our builds. Put on one zero, their energies agreed within 0.13 meV per atom in nine of ten, but about one magnetic run in fifty ended in another state."}, "notes": ["A learned potential took the relaxation's first steps, and DFT finished it. No distortion of lower symmetry was looked for, except any that an order of spins or orbitals brings, so the crystal may be unstable against one.", "The values with spin–orbit coupling rest on a further run, with no atom moved and the spins started along c. All the others leave it out. In our tests on six compounds, our DFT code and VASP differed by 0.01 eV per atom on average in the coupling's effect on the formation energy.", "The hull is built from a list of measured and predicted phases of these elements, in the same method. Most of those were relaxed by a learned potential and then loosely by DFT, which in a few left the potential's cell as it was.", "In our tests the cohesive energies of 22 transition metals missed by 0.4 eV per atom on average, and a compound carries its elements' errors in proportion.", "Without spin–orbit coupling, which lowers free atoms of Tl, Pb, Bi and Po, the cohesive energy is too high.", "The states at the Fermi level are averaged over about 0.1 eV.", "The formation energy is relative to hcp Hf, tetragonal In and rhombohedral Bi.", "Our list of phases has no other structure of this formula, so none was compared."], "caution": "Some of these results are doubtful; see the notes after them.", "values": {"formation_energy_eV_per_atom": -0.104, "energy_above_hull_meV_per_atom": 68, "cohesive_energy_eV_per_atom": 5.46, "band_gap_eV": 0.0, "states_at_fermi_level_per_eV_per_atom": 1.0, "unenhanced_sommerfeld_coefficient_mJ_per_K2_per_mol_of_atoms": 2.37, "density_g_per_cm3": 13.16, "volume_Å3_per_atom": 22.0, "magnetic_order": "ferromagnetic", "kind_of_order_is_decided_in_this_method": false, "net_moment_μB_per_formula_unit": 0.92, "formation_energy_with_spin_orbit_eV_per_atom": -0.088, "band_gap_with_spin_orbit_eV": 0.0, "dimensions_of_bonding": 3, "is_polar": false, "nearest_neighbours_Å": {"Hf–Hf": 2.77, "Hf–In": 3.13, "Hf–Bi": 3.14}, "neighbours": {"Hf": "10 Hf (1 at 2.77, 1 at 2.83 and 8 at 3.43 Å), 2 In at 3.13 Å and 2 Bi at 3.14 Å", "In": "12 Hf at 3.13 Å [icosahedron]", "Bi": "12 Hf at 3.14 Å [icosahedron]"}, "lowest_mixture_of_other_formulas": [{"formula": "Hf3In", "space_group": "I4/mmm", "share_of_atoms": 0.5, "formation_energy_eV_per_atom": -0.185, "structure_is_by_analogy": true}, {"formula": "Hf2Bi", "space_group": "C2/m", "share_of_atoms": 0.375, "formation_energy_eV_per_atom": -0.212, "structure_is_from": "the Materials Project"}, {"formula": "Hf", "share_of_atoms": 0.125}], "energy_above_that_mixture_meV_per_atom": 68}, "structure": {"cell": {"a": 5.604}, "sites": [["Hf", "6f", 0.2472, 0, 0.5], ["In", "1a", 0, 0, 0], ["Bi", "1b", 0.5, 0.5, 0.5]], "relaxed_in": "r²SCAN", "before_relaxation": {"source": "a calculated one from the Alexandria database", "space_group": "Pm-3", "cell": {"a": 5.628}, "sites": [["Hf", "6f", 0.2473, 0, 0.5], ["In", "1a", 0, 0, 0], ["Bi", "1b", 0.5, 0.5, 0.5]]}}, "notes_on_the_results": {"notes": ["Its moments are too faint for the states to be ranked, so the kind of order isn't decided.", "DFT often gives a metal weak moments that the real one lacks, so this one's may not be real.", "Its states at the Fermi level have no value with spin–orbit coupling, since the ground state and the further runs with it and without it don't all have the same net moment, which may or may not be the coupling's doing."]}, "run_times": {"relaxation_and_ground_state": ["The learned potential PET-MAD, first guess at the structure, which DFT may not use (8 atoms): 10 s on 4 vCPUs (AMD EPYC).", "Our DFT code, r²SCAN single point, 8 runs (8 atoms): from 13 s (250 k-points, light settings) to 88 s (250 k-points, spin-polarised, light settings) on 4 vCPUs (Intel Xeon), summing to 6.7 min.", "Our DFT code, r²SCAN single point, 3 runs (16 atoms, spin-polarised, light settings): from 12 s (5×5×5 k-mesh) to 39 s (128 k-points) on 16 vCPUs (Intel Xeon), summing to 67 s.", "Our DFT code, r²SCAN relaxation, 2 runs (8 atoms, 250 k-points, spin-polarised, 4 steps): 12 to 17 s each on 16 vCPUs (Intel Xeon).", "Our DFT code, r²SCAN single point with band energies (8 atoms, 500 k-points, bands at 98 k-points, spin-polarised): 30 s on 16 vCPUs (Intel Xeon).", "Our DFT code, r²SCAN single point with density of states, 2 runs (8 atoms, 5×5×5 k-mesh, 10×10×10 k-mesh for the density of states, spin-polarised): 9 to 10 s each on 16 vCPUs (Intel Xeon).", "Our DFT code, r²SCAN+SOC single point with density of states (8 atoms, 5×5×5 k-mesh, 10×10×10 k-mesh for the density of states): 1.7 min on 16 vCPUs (Intel Xeon).", "Together these used 93 vCPU-minutes."]}}